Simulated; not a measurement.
{"formula": "LaCuZn", "space_group": "P-6m2", "property": "plasma frequency and Fermi velocity", "method": {"name": "r²SCAN", "program": "The DFT code and BoltzTraP2 26.3.1", "known_error": "In our tests on 28 metals, its plasma frequencies missed the measured ones by 13% in the median and were mostly too high, most of all in the magnets Fe and FeSn, at 1.7 and 2.6 times the measured."}, "notes": ["BoltzTraP2 interpolated the bands from 270 irreducible k-points. The sums over the Fermi surface are at 300 K, without spin–orbit coupling. The plasma frequency is Drude's, unscreened. All electrons are taken to have one mean free path λ, which isn't calculated. Correlations that make electrons heavier are left out."], "values": {"plasma_frequency_eV": 4.78, "rms_fermi_velocity_1e5_m_per_s": 4.92, "resistivity_times_mean_free_path_1e-16_ohm_m2": 12.1, "lowest_plasma_frequency_eV": 3.73, "highest_plasma_frequency_eV": 5.22, "resistivity_times_mean_free_path_along_best_axis_1e-16_ohm_m2": 10.4, "resistivity_times_mean_free_path_along_worst_axis_1e-16_ohm_m2": 17.8}, "structure": {"cell": {"a": 4.461, "c": 3.764}, "sites": [["La", "1a", 0, 0, 0], ["Cu", "1d", "1/3", "2/3", 0.5], ["Zn", "1f", "2/3", "1/3", 0.5]], "relaxed_in": "r²SCAN", "starting_structure": "a calculated one from the Alexandria database"}, "ground_state": {"method": "r²SCAN", "program": "dft", "energy_above_hull_meV_per_atom": 20, "magnetic_order": "none"}, "notes_on_the_results": {"notes": ["The plasma frequency is 5.22 eV in the ab plane and 3.73 along c, with a root mean square of 4.78. On their own k-mesh, these sums have 0.78 states per eV and atom at the Fermi level.", "The resistivity times λ is 10.4 × 10⁻¹⁶ Ω m² in the ab plane and 17.8 along c, with a harmonic mean of 12.1.", "The remaining notes are on the crystal's structure and ground state.", "Another structure of this formula, one from Alexandria in space group Pnma, lies 13 meV per atom below the crystal."]}, "run_times": {"this_property": ["r²SCAN single point with band energies, 3 runs (3 atoms, 891 k-points): from 16 s (bands at 112 k-points) to 20 s (bands at 320 k-points) on 4 vCPUs (Intel Xeon), summing to 54 s.", "BoltzTraP2, band interpolation and Boltzmann transport, 2 runs (3 atoms, 4 bands): 8 s (270 irreducible k-points) and 9 s (112 irreducible k-points) on 4 vCPUs (AMD EPYC).", "Together these used 4.7 vCPU-minutes."]}}